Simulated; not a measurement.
{"formula": "Ba2PdAuSb2", "space_group": "P-6m2", "property": "relaxed structure and formation energy", "method": {"name": "r²SCAN+rVV10", "program": "dft"}, "notes": ["A learned potential took the relaxation's first steps, and DFT finished it. No distortion of lower symmetry was looked for, except any that an order of spins or orbitals brings, so the crystal may be unstable against one.", "The values with spin–orbit coupling rest on a further run, with no atom moved. All the others leave it out.", "The hull is built from a list of measured and predicted phases of these elements, in the same method. Most of those were relaxed by a learned potential and then loosely by DFT, which in a few left the potential's cell as it was.", "In our tests the cohesive energies of 22 transition metals missed by 0.4 eV per atom on average, and a compound carries its elements' errors in proportion.", "The states at the Fermi level are averaged over about 0.1 eV.", "A label such as Sb1 counts that element's sites, in the structure's order.", "The formation energy is relative to bcc Ba, fcc Pd (ferromagnetic in r²SCAN+rVV10, unlike the real metal; the moments lower that metal by about 10 meV per Pd atom), fcc Au and rhombohedral Sb.", "Our list of phases has no other structure of this formula, so none was compared."], "values": {"formation_energy_eV_per_atom": -1.046, "energy_above_hull_meV_per_atom": 0, "cohesive_energy_eV_per_atom": 4.1, "band_gap_eV": 0.0, "states_at_fermi_level_per_eV_per_atom": 0.22, "unenhanced_sommerfeld_coefficient_mJ_per_K2_per_mol_of_atoms": 0.51, "density_g_per_cm3": 7.52, "volume_Å3_per_atom": 30.23, "magnetic_order": "none", "formation_energy_with_spin_orbit_eV_per_atom": -1.046, "band_gap_with_spin_orbit_eV": 0.0, "states_at_fermi_level_with_spin_orbit_per_eV_per_atom": 0.23, "dimensions_of_bonding": 3, "is_polar": false, "nearest_neighbours_Å": {"Au–Sb": 2.69, "Pd–Sb": 2.69, "Ba–Pd": 3.57}, "neighbours": {"Ba": "3 Pd at 3.57 Å, 6 Sb (3 at 3.57 and 3 at 3.66 Å) and 3 Au at 3.66 Å", "Pd": "3 Sb at 2.69 Å and 6 Ba at 3.57 Å", "Au": "3 Sb at 2.69 Å and 6 Ba at 3.66 Å", "Sb1": "3 Au at 2.69 Å and 6 Ba at 3.66 Å", "Sb2": "3 Pd at 2.69 Å and 6 Ba at 3.57 Å"}, "lowest_mixture_of_other_formulas": [{"formula": "BaAuSb", "space_group": "P6_3/mmc", "share_of_atoms": 0.5, "formation_energy_eV_per_atom": -1.061, "structure_is_from": "the Materials Project"}, {"formula": "BaPdSb", "space_group": "P-6m2", "share_of_atoms": 0.5, "formation_energy_eV_per_atom": -1.019, "structure_is_by_analogy": true}], "energy_above_that_mixture_meV_per_atom": -6}, "structure": {"cell": {"a": 4.661, "c": 9.639}, "sites": [["Ba", "2g", 0, 0, 0.2431], ["Pd", "1c", "1/3", "2/3", 0], ["Au", "1f", "2/3", "1/3", 0.5], ["Sb", "1d", "1/3", "2/3", 0.5], ["Sb", "1e", "2/3", "1/3", 0]], "relaxed_in": "r²SCAN+rVV10", "before_relaxation": {"source": "a calculated one from the Open Quantum Materials Database", "space_group": "P-6m2", "cell": {"a": 4.705, "c": 9.778}, "sites": [["Ba", "2g", 0, 0, 0.2418], ["Pd", "1c", "1/3", "2/3", 0], ["Au", "1f", "2/3", "1/3", 0.5], ["Sb", "1d", "1/3", "2/3", 0.5], ["Sb", "1e", "2/3", "1/3", 0]]}}, "notes_on_the_results": {"notes": ["No lower state came from starting with parallel spins."], "on_the_method": {"known_error": "On compounds with a large volume per atom in our tests, it missed measured formation enthalpies by 0.06 eV per atom and volumes by 1.7% on average. Its competing phases and elements may have used any of our builds. Put on one zero, their energies agreed within 0.13 meV per atom in nine of ten, but about one magnetic run in fifty ended in another state."}}, "run_times": {"relaxation_and_ground_state": ["The learned potential PET-MAD, first guess at the structure, which DFT may not use (6 atoms): 13 s on 4 vCPUs (AMD EPYC).", "r²SCAN+rVV10 single point, 5 runs (6 atoms): from 11 s (256 k-points, light settings) to 18 s (256 k-points, spin-polarised, light settings) on 4 vCPUs (AMD EPYC), summing to 73 s.", "r²SCAN+rVV10 relaxation (6 atoms, 256 k-points, 5 steps): 23 s on 4 vCPUs (AMD EPYC).", "r²SCAN+rVV10 single point with band energies (6 atoms, 324 k-points, bands at 114 k-points): 33 s on 4 vCPUs (AMD EPYC).", "r²SCAN+rVV10 single point with density of states (6 atoms, 147 k-points, 1,176-point k-mesh for the density of states): 23 s on 4 vCPUs (AMD EPYC).", "r²SCAN+rVV10+SOC single point with density of states (6 atoms, 147 k-points, 1,176-point k-mesh for the density of states): 25 s on 16 vCPUs (AMD EPYC).", "Together these used 18 vCPU-minutes."]}}